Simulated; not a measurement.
{"formula": "Hf6NiSn2", "space_group": "P-62m", "property": "orbital make-up of the electronic states", "method": {"name": "r²SCAN, with Löwdin's projections of the states", "program": "our DFT code", "known_error": "In our tests on 61 crystals, our DFT code and VASP agreed within 0.05 eV on a centre and 1 point on a share nine times in ten, but another choice of orbitals often changes a share by 10 to 60% of itself, and typically moves a centre by 0.1 eV, or by 0.3 for an early metal's d and 0.7 for a metal's p."}, "notes": ["Our DFT code projects the states on free atoms' orbitals, made orthogonal by Löwdin's method, and our own script averages over energy, so counts and shares are approximate.", "A shell's centre is the mean energy of the middle 80% of its filled states, over all its element's atoms, and its marks are the means around their 10% and 90% points. Its count includes its share of the bonds, so a formally empty shell has one too.", "Energies are from the Fermi level, and states are counted down to −12 eV, or −17 for Hf 5d, Sn 5s and Sn 5p. A shell may have gaps between its marks, so its centre is a mean and needn't be a level. Weight in a distant band can pull a mark far out, and the centre too.", "Densities of states are of both spins, and are converged to about 5%, except beside narrow peaks and in dips. Those at the Fermi level are averaged over about 0.1 eV, so beside a steep edge they take in its tail.", "The rest of the states lies in shells that aren't named, such as most elements' outer s, or in no orbital, as between the atoms. Most metals' empty p shells aren't projected on, so their neighbours' counts and shares take in part of that weight.", "These states are calculated without spin–orbit coupling, which would split Hf 5d and Sn 5p."], "structure": {"cell": {"a": 7.852, "c": 3.476}, "sites": [["Hf", "3f", 0.394, 0, 0], ["Hf", "3g", 0.7574, 0, 0.5], ["Ni", "1a", 0, 0, 0], ["Sn", "2d", "1/3", "2/3", 0.5]], "relaxed_in": "r²SCAN", "starting_structure": "a calculated one from the Alexandria database"}, "values": {"filled_shells": {"Hf 5d": {"electrons_per_atom": 3.1, "centre_eV": -1.77, "lower_mark_eV": -4.6, "upper_mark_eV": -0.3}, "Ni 3d": {"electrons_per_atom": 8.7, "centre_eV": -2.78, "lower_mark_eV": -3.4, "upper_mark_eV": -1.6}, "Sn 5s": {"electrons_per_atom": 1.3, "centre_eV": -8.11, "lower_mark_eV": -9.5, "upper_mark_eV": -4.4}, "Sn 5p": {"electrons_per_atom": 3.0, "centre_eV": -3.03, "lower_mark_eV": -5.4, "upper_mark_eV": -1.1}}, "states_at_the_fermi_level_per_eV_per_atom": 0.63, "mean_states_per_eV_per_atom_in_ranges_from_the_fermi_level": {"−1.5 to 0 eV": 0.93, "−0.3 to 0 eV": 0.72, "0 to 0.3 eV": 0.62, "0 to 1.5 eV": 0.7}, "shares_at_the_fermi_level_percent": {"Hf 5d": 80, "Sn 5p": 7, "Ni 3d": 6, "the rest": 7}, "states_at_the_fermi_level_per_eV_per_atom_of_its_element": {"Hf 5d": 0.76, "Ni 3d": 0.35, "Sn 5s": 0.009, "Sn 5p": 0.19}}, "ground_state": {"method": "r²SCAN", "program": "our DFT code", "energy_above_hull_meV_per_atom": 0, "magnetic_order": "none"}, "notes_on_the_results": {"notes": ["Within 1.5 eV of the Fermi level the density of states, per eV and atom and averaged over about 0.1 eV, is highest (1.31) at +1.40 eV. Within 1.5 eV of the Fermi level it is lowest (0.46) at +1.05 eV."]}, "run_times": {"this_property": ["Our DFT code, r²SCAN single point with density of states (9 atoms, 250 k-points, 1,900-point k-mesh for the density of states): 39 s on 16 vCPUs (AMD EPYC)."]}}